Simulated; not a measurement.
{"material": "amorphous Zn₆₆In₂₁Ga₁₃ oxide", "family": "amorphous oxide semiconductors", "design": {"base": "Zn", "second": "Ga", "second_percent": 13, "third": "In", "third_percent": 21, "fourth": null, "fourth_percent": 0}, "nominal_atomic_percent": {"Ga": 5.99, "In": 9.68, "O": 53.92, "Zn": 30.41}, "method": "One cell of this glass, which learned potentials quenched from the melt and DFT then relaxed. One cell's values scatter about the glass's. Springs kept the hot anions from pairing. So fast a quench leaves more disorder than a real glass has, and the composition may really crystallise or unmix. VASP then calculated the cells in r²SCAN+rVV10 at one k-point, without spin. A cell counts as relaxed if no force is over 0.15 eV/Å. A learned potential proposes how the ions follow a strain or a field, and directions in which it slides are pinned. That can leave one cell's modulus a fifth too high. The moduli are Voigt's averages, an upper bound. Neighbours are counted within 1.32 times the cation's usual distance to its three nearest anions, and their means are over the cations. The mean bond length averages each kind of bond's median. The formation energy is from the elements' crystals and molecules, whose runs had their own cutoff and k-meshes, with no correction. The electrons' responses are plain r²SCAN's. ε∞ is from our DFT code, by perturbation theory on a 3×3×3 mesh, with the cells as VASP had relaxed them. The ions' part of κ is VASP's, with Born charges from a finite field at one k-point. The spectrum is VASP's, of independent electrons on a 3×3×3 mesh, with the empty bands raised by HSE06's shift. Tauc's line is fitted where α is 30,000 to 200,000 per cm, and no gap is given where it ends well below the cells' lowest transitions. The index is at 633 nm, from our DFT code's ε∞, with that spectrum's dispersion.", "check_against_measurements": {"summary": "Against measurements on dense films and bulk glasses of oxides and oxynitrides, this method's mean error, and its root-mean-square error in a change, were: density 1% low and 5% (45 cases); Young's modulus 18% low and 21% (29 cases); index 1% high and 3% (34 cases); dielectric constant κ 3% low and 37% (76 cases); Tauc gap 13% low and 23% (31 cases, and 1 with no value). Over amorphous materials of all sorts, they were 1% high and 2% for 50 bond lengths, and 1% high and 13% for 53 coordination numbers. No formation energy or thermal conductivity was compared. Those cases had ε∞ from VASP's finite field at one k-point, so the index and κ with our DFT code's ε∞ haven't been compared with measurements.", "properties": {"density": {"bar": "met", "least_change_taken_as_resolved": "12%"}, "Young's modulus": {"bar": "missed, with an error in a change of 21% (23% among films), against a bar of 11% and 64% for predicting no change", "least_change_taken_as_resolved": "26%"}, "refractive index": {"bar": "missed, with an error in a change of 4.1% among films, against a bar of 3.5% and 19% for predicting no change", "least_change_taken_as_resolved": "7%"}, "dielectric constant κ": {"bar": "missed, with an error in a change of 37% (45% among films), against a bar of 15% and 90% for predicting no change", "least_change_taken_as_resolved": "57%"}, "mean bond length": {"bar": "missed, with an error in a change of 2.7% among films, against a bar of 2% and 22% for predicting no change", "least_change_taken_as_resolved": "4%"}, "mean coordination number": {"bar": "missed, with an error in a change of 13% (15% among films), against a bar of 10% and 69% for predicting no change", "least_change_taken_as_resolved": "17%"}}}, "atoms_in_the_cell": {"Ga": 6, "In": 10, "O": 55, "Zn": 31}, "density_g_per_cm3": 5.892, "youngs_modulus_gpa": 97.146, "mean_coordination": 4.489, "mean_bond_length_angstrom": 2.019, "formation_energy_ev_per_atom": -1.672, "static_dielectric_constant": 14.042, "refractive_index": 2.133, "bulk_modulus_gpa": 110.622, "shear_modulus_gpa": 35.883, "electronic_dielectric_constant": 4.264, "hse06_gap_between_levels_at_gamma_ev": 2.36, "failures": [], "structure_from_the_learned_potential": {"cubic_cell_side_angstrom": 10.825, "positions_angstrom": {"Ga": [[10.667, 2.219, 10.655], [4.354, 2.028, 1.414], [8.893, 2.731, 5.406], [7.368, 10.717, 10.36], [5.338, 4.209, 6.851], [2.664, 6.662, 3.286]], "In": [[3.385, 7.17, 9.709], [7.963, 3.112, 8.743], [9.028, 7.614, 2.32], [3.776, 4.121, 4.025], [9.927, 10.499, 4.931], [9.936, 10.604, 1.773], [1.71, 1.671, 2.686], [5.232, 4.427, 9.831], [10.007, 10.738, 8.007], [10.556, 5.433, 9.983]], "O": [[0.384, 8.967, 5.637], [0.967, 3.664, 10.459], [0.603, 0.009, 3.351], [5.646, 8.419, 5.21], [6.707, 4.79, 8.035], [8.806, 9.438, 3.364], [8.538, 10.044, 6.505], [7.115, 4.2, 10.706], [4.683, 3.092, 8.125], [9.953, 1.792, 9.007], [10.396, 8.676, 1.004], [0.642, 6.373, 6.939], [1.186, 6.95, 9.814], [8.012, 3.708, 4.017], [9.214, 2.423, 0.921], [5.759, 9.856, 10.256], [5.447, 0.051, 7.359], [3.627, 8.384, 7.992], [0.085, 1.069, 6.45], [2.336, 2.552, 4.566], [5.442, 6.688, 10.175], [9.63, 5.648, 0.998], [6.455, 7.837, 7.706], [4.279, 2.55, 10.518], [10.184, 3.934, 5.87], [7.32, 6.405, 2.878], [2.075, 5.404, 4.585], [4.105, 5.605, 6.72], [7.81, 7.615, 0.521], [6.271, 0.446, 4.527], [1.782, 6.117, 1.714], [7.836, 2.261, 6.809], [9.661, 4.291, 8.484], [0.718, 0.788, 0.646], [5.576, 8.95, 2.286], [0.318, 3.331, 2.829], [8.793, 9.994, 9.508], [4.372, 6.014, 3.262], [9.193, 6.849, 8.928], [9.036, 1.391, 4.139], [7.88, 0.09, 1.308], [2.845, 8.881, 0.23], [6.893, 1.589, 9.736], [3.256, 5.053, 9.852], [8.64, 6.758, 5.829], [2.919, 0.778, 8.932], [2.94, 10.624, 5.78], [0.895, 9.668, 8.628], [2.59, 8.468, 3.202], [10.161, 6.363, 3.626], [3.377, 0.579, 1.961], [1.89, 3.32, 7.326], [5.376, 3.527, 5.155], [3.168, 3.35, 2.112], [5.983, 2.304, 2.153]], "Zn": [[0.744, 7.864, 8.089], [8.295, 5.575, 4.344], [7.191, 6.579, 8.917], [0.126, 5.177, 2.302], [2.798, 2.906, 9.013], [3.744, 9.503, 1.924], [0.01, 2.926, 7.566], [2.008, 10.545, 10.306], [7.067, 0.529, 6.423], [2.647, 10.092, 7.661], [4.949, 1.264, 8.894], [2.203, 5.223, 6.727], [6.956, 10.262, 2.97], [0.824, 3.863, 4.669], [7.284, 2.398, 0.775], [7.557, 8.338, 6.204], [5.985, 8.222, 0.513], [4.817, 7.358, 6.633], [6.438, 2.344, 4.025], [1.831, 9.605, 4.517], [2.459, 4.499, 0.705], [7.602, 5.646, 1.022], [9.248, 8.286, 10.199], [9.269, 2.806, 2.761], [1.28, 7.842, 0.82], [2.038, 1.56, 6.193], [10.658, 7.202, 5.263], [5.718, 7.389, 3.512], [9.507, 5.72, 7.192], [5.46, 9.283, 8.464], [4.837, 10.266, 5.453]]}}, "structure_relaxed_by_dft": {"cubic_cell_side_angstrom": 10.803, "positions_angstrom": {"Ga": [[10.69, 2.201, 10.631], [4.36, 2.027, 1.428], [8.871, 2.735, 5.41], [7.306, 10.654, 10.316], [5.362, 4.205, 6.836], [2.663, 6.646, 3.276]], "In": [[3.372, 7.145, 9.687], [7.945, 3.107, 8.751], [9.004, 7.629, 2.286], [3.773, 4.103, 4.024], [9.887, 10.483, 4.903], [9.861, 10.674, 1.737], [1.704, 1.67, 2.681], [5.242, 4.412, 9.818], [9.983, 10.734, 7.98], [10.566, 5.437, 9.947]], "O": [[0.365, 8.966, 5.636], [0.98, 3.666, 10.434], [0.561, 0.029, 3.328], [5.647, 8.395, 5.198], [6.723, 4.806, 8.04], [8.767, 9.43, 3.349], [8.521, 10.037, 6.497], [7.136, 4.119, 10.702], [4.699, 3.087, 8.11], [9.918, 1.795, 9.001], [10.371, 8.716, 1.011], [0.64, 6.356, 6.92], [1.196, 6.955, 9.803], [8.002, 3.732, 4.012], [9.255, 2.192, 0.997], [5.686, 9.807, 10.239], [5.425, 0.043, 7.338], [3.603, 8.343, 7.964], [0.062, 1.099, 6.424], [2.338, 2.547, 4.56], [5.421, 6.64, 10.177], [9.616, 5.598, 0.975], [6.452, 7.828, 7.715], [4.278, 2.541, 10.502], [10.155, 3.956, 5.868], [7.316, 6.403, 2.835], [2.075, 5.404, 4.586], [4.111, 5.587, 6.699], [7.805, 7.571, 0.45], [6.241, 0.432, 4.528], [1.786, 6.117, 1.692], [7.795, 2.276, 6.81], [9.636, 4.292, 8.484], [0.788, 0.784, 0.642], [5.552, 8.898, 2.282], [0.315, 3.339, 2.834], [8.777, 9.991, 9.49], [4.372, 5.973, 3.217], [9.254, 6.885, 8.87], [8.973, 1.396, 4.132], [7.77, 0.052, 1.299], [2.863, 8.855, 0.218], [6.868, 1.559, 9.697], [3.25, 5.029, 9.81], [8.62, 6.755, 5.814], [2.898, 0.785, 8.875], [2.917, 10.6, 5.765], [0.872, 9.656, 8.614], [2.569, 8.455, 3.191], [10.149, 6.398, 3.59], [3.401, 0.578, 2.026], [1.885, 3.32, 7.314], [5.382, 3.514, 5.141], [3.152, 3.343, 2.11], [5.986, 2.345, 2.167]], "Zn": [[0.652, 7.845, 8.09], [8.285, 5.596, 4.32], [7.231, 6.602, 8.932], [0.14, 5.183, 2.296], [2.794, 2.925, 9.01], [3.738, 9.486, 1.916], [0.01, 2.933, 7.565], [2.022, 10.516, 10.266], [7.044, 0.533, 6.418], [2.609, 10.041, 7.628], [4.922, 1.259, 8.866], [2.209, 5.226, 6.731], [6.907, 10.206, 2.99], [0.826, 3.866, 4.675], [7.296, 2.292, 0.79], [7.542, 8.332, 6.2], [5.973, 8.174, 0.526], [4.819, 7.339, 6.62], [6.448, 2.322, 4.033], [1.804, 9.604, 4.492], [2.478, 4.499, 0.705], [7.597, 5.605, 1.005], [9.283, 8.296, 10.168], [9.239, 2.859, 2.769], [1.275, 7.868, 0.838], [2.046, 1.565, 6.198], [10.657, 7.185, 5.249], [5.708, 7.347, 3.513], [9.484, 5.679, 7.147], [5.406, 9.257, 8.44], [4.806, 10.245, 5.438]]}}, "run_times": ["r²SCAN response to a field in our DFT code, 4 runs (102 atoms): 28 to 29 s each on one H100."]}